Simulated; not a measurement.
{"formula": "ScInSeS", "space_group": "R3m", "property": "band gap under pressure", "method": {"name": "r²SCAN, from cells of slightly less and more volume with the shape and atoms relaxed, at 0 K", "program": "dft", "known_error": "In our tests of r²SCAN on nine mostly stiff crystals without moments, the gap's dE/d ln V was on average 1.0 eV from the measured one and its dE/dP 7 meV per GPa, though a soft crystal's error per GPa can be many times that."}, "values": {"gap_slope_with_pressure_meV_per_GPa": null, "gap_slope_with_log_volume_eV": 7.72, "least_direct_gap_slope_with_log_volume_eV": 5.25, "hydrostatic_bulk_modulus_GPa": null}, "structure": {"cell": {"a": 3.826, "c": 23.151}, "sites": [["Sc", "3a", 0, 0, 0], ["In", "3a", 0, 0, 0.1696], ["Se", "3a", 0, 0, 0.5954], ["S", "3a", 0, 0, 0.3896]], "relaxed_in": "r²SCAN", "starting_structure": "a calculated one from the Alexandria database"}, "ground_state": {"method": "r²SCAN", "program": "dft", "energy_above_hull_meV_per_atom": 78, "band_gap_eV": 0.59, "magnetic_order": "none"}, "notes_on_the_results": {"notes": ["With 2% less and more volume (steps of 0.02 in ln V), and the shape and atoms relaxed, the pressure changes by +0.69 and −0.52 GPa, which is a bulk modulus of 30.2 GPa. Each 1% of volume changes a by 0.26% and c by 0.49%. Since layers, chains and molecules are too easily squeezed without dispersion forces, that modulus can't be trusted, and nor can a slope per GPa, so neither counts as a result.", "The r²SCAN gap changes by −153 meV when squeezed and by +155 meV when stretched, so dE/d ln V is 7.72 eV and dE/dP is −255.3 meV per GPa.", "The least direct gap changes by −109 meV when squeezed and by +101 meV when stretched, so its dE/d ln V is 5.25 eV and its dE/dP is −173.6 meV per GPa.", "The remaining notes are on the crystal's structure and ground state.", "At its size, the gap in r²SCAN is typically 20 to 40% too narrow, by our tests, and can be under half the real one."]}, "run_times": {"this_property": ["r²SCAN relaxation in a fixed cell, 7 runs (4 atoms, 400 k-points): from 11 s (1 step) to 31 s (6 steps) on 4 vCPUs (AMD EPYC), summing to 2.2 min.", "r²SCAN single point with band energies, 3 runs (4 atoms, 256 k-points, bands at 46 k-points): 9 s each on 4 vCPUs (AMD EPYC), summing to 27 s.", "Together these used 11 vCPU-minutes."]}}